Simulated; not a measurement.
{"formula": "AgCl", "space_group": "Fm-3m", "property": "an insulator's onset of absorption, refractive index and limiting solar efficiency", "method": {"name": "an absorption spectrum, starting from the crystal as relaxed in r²SCAN", "program": "dft", "settings": {"gap": "own", "wavelength": 589, "thickness": 500}, "run_in": "r²SCAN", "by_quantity": ["optical gap: r²SCAN with independent particles and r²SCAN's gap, where absorption reaches 1 per μm; by direct transitions alone, 2.09 eV above the indirect gap", "birefringence: r²SCAN with independent particles and r²SCAN's gap, at 589 nm; in size", "birefringence: r²SCAN with independent particles and r²SCAN's gap, at long wavelengths; in size", "electronic permittivity: r²SCAN with independent particles and r²SCAN's gap", "refractive index: r²SCAN with independent particles and r²SCAN's gap, at 589 nm", "refractive index: r²SCAN with independent particles and r²SCAN's gap, at long wavelengths"], "in_general": "Direct transitions are summed as independent particles, usually on r²SCAN's bands, and all are moved by one shift, to the chosen method's least direct gap. Excitons, local fields, phonons and spin–orbit coupling are left out. Abbe numbers are typically a quarter too high, and absorption near the edge is often only half the measured. The DFT code gives the shifted dielectric function and the gap's transitions, from few k-points, since it interpolates by k·p theory. Our own scripts work out the absorption, indices, Kane energy and a film's limiting efficiency under NREL's ASTM G173 spectrum."}, "structure": {"cell": {"a": 5.545}, "sites": [["Ag", "4a", 0, 0, 0], ["Cl", "4b", 0.5, 0.5, 0.5]], "relaxed_in": "r²SCAN", "starting_structure": "a measured one from the Crystallography Open Database"}, "values": {"photon_energy_at_which_absorption_reaches_1_per_μm_in_eV": "3.56 (by direct transitions alone, 2.09 eV above the indirect gap)", "height_of_the_onset_of_absorption_above_the_band_gap_in_eV": 2.09, "Kane_energy_of_the_transition_across_the_least_direct_gap_in_eV": 2.32, "spread_of_the_onset_of_absorption_between_polarisations_in_eV": 0, "absorption_coefficient_at_589_nm_in_per_μm": 0, "limiting_solar_efficiency_of_a_film_500_nm_thick_in_%": 0.3, "refractive_index_at_589_nm": 2.26, "refractive_index_at_589_nm_if_that_lies_below_the_direct_gap": 2.26, "long-wave_refractive_index_by_independent_particles": 2.17, "electronic_permittivity_by_independent_particles": 4.69, "birefringence_at_589_nm": 0, "birefringence_at_589_nm_if_that_lies_below_the_direct_gap": 0, "long-wave_birefringence_by_independent_particles": 0, "Abbe_number": null}, "notes_on_the_results": {"notes": ["Optical spectrum by independent particles, in the DFT code with r²SCAN, without excitons, local fields, phonons or spin–orbit coupling. The least direct gap is the same as in r²SCAN, 3.56 eV. The band gap in r²SCAN is 1.48 eV, and without phonons nothing is absorbed between the two.", "The transition across r²SCAN's least direct gap, at a point near k = (0.11, 0.11, 0), is allowed: its Kane energy 2|p|²/m is 2.32 eV, as a mean over polarisations.", "Averaged over polarisations, absorption reaches 1 per μm (10⁴ cm⁻¹) at 3.56 eV, which is 2.09 eV above the band gap of 1.48 eV, and 10 per μm at 3.59 eV. At 589 nm (2.10 eV) there is none.", "Up to 11 eV, the mean ε₂ has peaks of 7.0 at 5.2 eV, 4.1 at 6.8 eV, 5.6 at 9.1 eV and 5.0 at 10.7 eV.", "With the ions held, the mean permittivity is 4.69 in the static limit, for a long-wave index of 2.17. At 589 nm the refractive index is 2.26. The index rises by 0.0804 from 656 to 486 nm, for an Abbe number of 15.7, which doesn't count, since with phonons the crystal would absorb some of that light across its indirect gap.", "Sunlight (AM1.5G) offers 29.9 mA/cm² above the band gap of 1.48 eV, of which a film 500 nm thick on a mirror, with no reflection at its front, absorbs 0.3 by direct transitions. With only the radiative loss of a perfect absorber with that gap, the film's efficiency would be 0.3%."]}, "run_times": {"this_calculation": ["r²SCAN single point with independent-particle optics, 2 runs (2 atoms, 7×7×7 k-mesh): 6 s (1 k-point for the optics, 6 empty bands) and 10 s (9 empty bands) on 4 vCPUs (Intel Xeon)."]}}